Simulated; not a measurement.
{"formula": "Li4PbSnO6", "space_group": "C2", "property": "lattice thermal conductivity", "of": {"temperature_K": 300}, "method": {"name": "the phonons' Boltzmann equation by relaxation times, with three-phonon and isotope scattering, and wave-like tunnelling between branches, on forces from r²SCAN", "program": "The DFT code and phono3py 4.13, with our own scripts for the force constants", "known_error": "In our tests near 300 K, some in PBEsol, crystals that were too anharmonic for this method or had imaginary modes came out at 0.3 to 4 times the measured value."}, "notes": ["Pb and Sn are ordered here on sites with like surroundings, over which a real sample may mix them at random. The conductivity is the ordered model's. Scattering by disorder is left out, so the disordered alloy's may be several times lower, above all where it mixes unlike masses.", "An element's sites are numbered in the order in which the structure lists them.", "Wavevectors q are in the reciprocal axes of the conventional cell. After ≡ comes the shortest equivalent one.", "The vibrations are calculated without spin–orbit coupling, which can shift them with such heavy atoms.", "The remaining notes are on the crystal's structure and ground state.", "The gap in r²SCAN is typically 20 to 30% too narrow, by our tests."], "caution": "Some of these results are doubtful; see the notes after them.", "structure": {"cell": {"a": 5.389, "b": 9.347, "c": 5.264, "beta": 109.71}, "sites": [["Li", "2a", 0, 0, 0], ["Li", "2a", 0, 0.3123, 0], ["Li", "2a", 0, 0.6694, 0], ["Li", "2b", 0, 0.1578, 0.5], ["Pb", "2b", 0, 0.491, 0.5], ["Sn", "2b", 0, 0.8251, 0.5], ["O", "4c", 0.2381, 0.8269, 0.2625], ["O", "4c", 0.232, 0.6648, 0.7428], ["O", "4c", 0.2419, 0.9811, 0.7391]], "relaxed_in": "r²SCAN", "starting_structure": "a calculated one from the Open Quantum Materials Database"}, "values": {"conductivity_W_per_m_K": null}, "ground_state": {"method": "r²SCAN", "program": "dft", "energy_above_hull_meV_per_atom": 10, "magnetic_order": "none"}, "notes_on_the_results": {"notes": ["The conductivity isn't settled, since the fitted force constants give imaginary phonons, among them one of 24i cm⁻¹ at the zone-boundary point q = (1, 0, 0) ≡ (0, 1, 0) (in the Brillouin zone of C2), with 34% of its kinetic energy on Li (18% on Li2 and 13% on Li3), 28% on Sn, 26% on Pb and 12% on O, so the crystal may be unstable at 0 K in this method, though the error from the fit or the k-points can be as large in a soft mode.", "With the imaginary modes simply left out, phono3py gives 1.3 W/(m K) at 300 K, as a mean over directions, with principal values from 1.2 to 1.5. That is by relaxation times and tunnelling, and without four-phonon scattering. It may be far off, and counts as no value. In our test in DFT, five real crystals with modes of up to 110i cm⁻¹ came out at 0.3 to 1.9 times their measured conductivities.", "In its harmonic spectrum, by frozen waves, a mode at Γ or on the zone's boundary is too soft, beside the calculation's noise, to be sure of its frequency or that it's real."]}, "run_times": {"this_property": ["Drawing of randomly displaced supercells: 2 s on 4 vCPUs (AMD EPYC).", "r²SCAN single point, 52 runs: from 5 s (60 atoms, 2×2×2 k-mesh) to 32 s (48 atoms, 12 k-points) on 16 vCPUs, summing to 10 min.", "r²SCAN single point, 94 runs: from 9 s (36 atoms, 6 k-points) to 26 s (48 atoms, 2×2×2 k-mesh) on 4 vCPUs (Intel Xeon), summing to 29 min.", "r²SCAN DFPT permittivity and Born charges with their ground state (12 atoms, 5×5×5 k-mesh, further k-points of its own for the field's response): 19 s on 16 vCPUs (Intel Xeon).", "phono3py, harmonic phonons, after a fit of force constants to given forces (12 atoms, 810 q-points): 2.6 min on 16 vCPUs (AMD EPYC).", "phono3py, phonon Boltzmann transport by relaxation times with three-phonon scattering, after a fit of force constants to given forces (12 atoms, 810 q-points): 5.9 min on 16 vCPUs (AMD EPYC).", "Together these used 7.0 vCPU-hours."]}}